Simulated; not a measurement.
{"formula": "Ba2Sr2Bi2O", "space_group": "I4/mmm", "property": "barrier to an ion's migration", "of": {"ion": "Ba", "charge": 2, "mechanism": "vacancy", "path": "the easiest"}, "method": {"name": "r²SCAN+rVV10 in a supercell, on paths from nudged elastic bands in the learned potential PET-MAD", "program": "The DFT code, with UPET 0.3.1 and ASE 3.30 for the paths", "known_error": "For doubly charged ions in crystals without moments we have compared only four barriers with measurements, which plain r²SCAN missed by 0.1 to 0.3 eV, three of them too low."}, "notes": ["The barrier is the least energy, above the lowest form of one isolated vacancy, at which the hops that were found join into an endless path. The energy to make the vacancy, its binding to other defects, and zero-point motion are left out.", "The supercell has 63 atoms and repeats every 14.1 Å, with the crystal's lattice held. The vacancy is made by removing Ba²⁺, against a uniform background charge, so no polaron goes with it.", "The potential's own figures, the neighbours at the saddle and the size corrections come from structures that the learned potential PET-MAD relaxed and DFT didn't. The potential was trained on r²SCAN, and has no notion of charge.", "Each energy has its own size correction, for the strain between the defect and its periodic copies, which the potential finds in a cell of 252 atoms. By a sum over point charges, the charge's interaction with its copies makes the barrier too high by about 0.6 eV divided by the static permittivity, which wasn't calculated.", "The search follows a limited number of forms and hops, and can miss a lower path.", "Fixed settings of the search for hops, unless a run says otherwise: BFGS relaxes the defect's forms to 0.015 eV/Å or for 150 steps, whichever comes first. Each hop is first relaxed halfway along, in up to 5 of the roomiest ways past the atoms in between. Only hops that may bear on a barrier, and a few more, get a band, by one of those ways. Another way gets one only if its middle lies below that band's top, so a lower way can be missed. A band starts with 5 to 9 images between its ends, and has springs of 1 eV/Å² and the improved tangent. FIRE moves it to 0.3 eV/Å or for 25 steps, and then, with its top image climbing and looser limits for the others, to 0.04 eV/Å or for 80 steps. A band that passes a resting place is split there. A top image that hasn't settled is then moved on its own, by BFGS. A hop is given up if its ends relax to other places, if over 0.12 eV/Å is left on its top image, or if an atom jumps over 2.2 Å between images. In a larger cell BFGS relaxes each form and saddle to 0.01 eV/Å or for 110 steps, with a saddle kept from moving along its unstable mode, or along its band if none is found. It counts as lost there if its fastest atom's distance to one of its 4 nearest neighbours changes by over 0.3 Å. Any band still running 120 minutes into the search is stopped, and so is any relaxation at 180 minutes.", "Fixed settings of the denser bands in PET-MAD: up to 12 hops that still have no saddle, and may decide the easiest path or the barrier that was asked for, get such bands from two starts, and keep the lower. Those have 7 to 35 images between their ends, whatever number the run has set, and springs of 5 eV/Å². FIRE moves them whole for up to 250 steps, and only then do their top images climb, by BFGS. They are given up 220 minutes into the search, and in this potential the search's other two limits on time are 180 minutes longer than usual.", "Fixed settings of DFT's correction of a hop: it takes up to 10 quasi-Newton steps, which start from the potential's force constants and move no atom over 0.2 Å. They end once the next is predicted to change the energy by under 0.02 eV, or 0.06 after the last that is allowed, and that change is added. A saddle whose first forces reach 0.15 eV/Å (rms) is also tested by a step off it, if any step is left.", "The values leave out spin–orbit coupling.", "The remaining notes are on the crystal's structure and ground state.", "The ground state's two gaps alone don't show whether spin–orbit coupling has inverted the bands.", "Without spin–orbit coupling, the gap in r²SCAN+rVV10 of a compound of Pb, Bi or Po can be far wider than the real one, as it is in PbTe and Bi₂Te₃.", "With spin–orbit coupling a gap in r²SCAN+rVV10 is usually too narrow, unless the bands are inverted, so it needn't be nearer the real one than the gap without."], "caution": "Some of these results are doubtful; see the notes after them.", "structure": {"cell": {"a": 5.103, "c": 18.11}, "sites": [["Ba", "4e", 0, 0, 0.1662], ["Sr", "4c", 0, 0.5, 0], ["Bi", "4e", 0, 0, 0.3664], ["O", "2a", 0, 0, 0]], "relaxed_in": "r²SCAN+rVV10", "starting_structure": "a calculated one, made by putting other elements into a structure from the Materials Project or the Crystallography Open Database and relaxing it with the learned potential PET-OMat"}, "values": {"barrier_eV": 1.05, "path_crosses_the_crystal": "in the ab plane", "hops_calculated_in_DFT": [{"between": "two Ba sites", "length_Å": 4.71, "saddle_above_the_lowest_form_eV": 1.05}], "neighbours_of_the_moving_ion": {"at_the_limiting_saddle": "3 Bi at 3.23 to 3.78 Å, 1 more Bi at 3.81 Å and 2 Ba at 3.86 Å", "nearest_other_atom_there": "Sr at 4.57 Å", "nearest_Bi_there_had_they_not_moved": "2.89 to 3.93 Å", "nearest_Bi_when_it_is_on_its_lattice_site": "5 at 3.63 to 3.66 Å"}, "size_correction_in_the_barrier_eV": -0.1, "by_the_learned_potential_alone": {"barrier_eV": 1.11, "energies_along_the_limiting_hop_without_size_correction_eV": [0.01, 0.17, 0.54, 0.92, 1.15, 1.21, 1.16, 0.94, 0.56, 0.18, 0.0], "limiting_hop_bows_by_Å": 0.8}}, "ground_state": {"method": "r²SCAN+rVV10", "program": "dft", "energy_above_hull_meV_per_atom": 0, "magnetic_order": "none"}, "notes_on_the_results": {"notes": ["For the vacancy and the saddle, DFT's energy is that of a structure which the potential relaxed and DFT didn't, since DFT's forces on it were already small.", "On the potential's vacancy and saddle, r²SCAN+rVV10 found forces of 0.04 eV/Å (rms), for which the change from relaxing, under 0.02 eV, was only estimated.", "Of 5 candidate hops, the potential has a finished band for 2. The search dropped 2 of the 5 beforehand, for lying over about 5 eV halfway or for sliding to another resting place. With no correction for the cell's size, it has the limiting hop's top at 1.21 eV. The lowest hop that this calculation left to the potential is one of 5.10 Å along a, with its top at 1.59 eV. Those with no finished band include one of 7.89 Å in the ac plane, whose roughly relaxed middle lies at 4.57 eV.", "No barrier is given for all three directions, since in the learned potential PET-MAD an atom of Sr leaves its own site and fills the vacancy, which is then no longer one of Ba.", "In the supercell the potential has 1.21 eV for the saddle that limits its own easiest path, and on the same structures, with no atom moved, a second potential, PET-OMat, has 1.27 eV."]}, "run_times": {"this_property": ["The learned potential PET-MAD, relaxations and nudged elastic bands for a vacancy's hops, then single points of the smaller cell in PET-OMat (62 atoms, at least 2 paths, minima and saddles relaxed again with 251 atoms): 5.2 min on 16 vCPUs (AMD EPYC).", "The learned potential PET-MAD, finite-difference Hessian to precondition DFT's steps, 2 runs (62 atoms): 40 to 41 s each on 4 vCPUs (Intel Xeon).", "r²SCAN+rVV10 single point, 2 runs (62 atoms, 4 k-points, charged cell): 22 to 23 s each on 16 vCPUs (AMD EPYC).", "Together these used 1.7 vCPU-hours."]}}